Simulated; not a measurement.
{"material": "Ruddlesden–Popper Sr₃Ti₂O₇, as a (001) film at +3% biaxial strain", "wanted": "its permittivity, soft modes and gap, as a capacitor's dielectric", "series": ["Ruddlesden–Popper Sr₃Ti₂O₇, as a (001) film under biaxial strain: the strain changes", "Ruddlesden–Popper Srₙ₊₁TiₙO₃ₙ₊₁, as a (001) film at +3% biaxial strain: n changes"], "method": "Plane-wave PAW DFT in VASP 6.6.1 (a patched build, r10), at 0 K and without spin, in a neutral periodic cell, Sr₆Ti₄O₁₄. It has a cutoff of 600 eV, mostly the GW potentials, a correction for Pulay stress, and 16 k-points, moved a quarter of a step off Γ. The learned potential PET-MAD searched for distortions from 33 shaken starts, and PBEsol relaxed its lowest 3 minima and went on from the lowest. Each functional relaxed the atoms and the lattice itself, and went on downhill wherever a vibration at Γ was unstable, alone or with a strain, whose stiffness was taken from the learned potential. So only distortions with this cell's period were tried. The film is a bulk cell with no surfaces, which can stretch and shear out of its plane. Its strain is counted from the stress-free cell's lattice in the same functional, made tetragonal at its own volume, and is positive in tension. Force constants are by central differences: along all 69 directions in PBEsol, and along the soft and polar ones (14 in r²SCAN+rVV10 and 15 in the LDA) in the others, with PBEsol's between the rest. Optical permittivities and Born charges are by perturbation theory, which VASP doesn't have for meta-GGAs. So each permittivity that is labelled r²SCAN+rVV10 has that functional's structure and forces, but PBEsol's optical part and Born charges on that structure. For fields of 1 MV/cm, the atoms are relaxed at fixed strain under the field's forces on their zero-field Born charges, with the symmetry that the field leaves. Gaps are on a finer mesh through Γ. A hybrid's is for the r²SCAN+rVV10 structure, as PBEsol's gap there plus the hybrid's change from it on a coarse mesh. The dielectric-dependent hybrid is PBE0 with its share of exact exchange set to 1 over PBEsol's mean optical permittivity there.", "definitions": "Permittivities are relative and at fixed strain, for one domain with classical ions at 0 K, and have no part from moving walls, hopping defects or carriers. a, b and c are the conventional axes of the ideal Ruddlesden–Popper structure, as this cell deforms them. Where it shears them, values along a, b and c are along the three perpendicular directions that lie nearest to them. A mean is a third of the trace. A numerical range is for every force constant being 0.1 eV/Å² stiffer or softer, and a permittivity is given as over a value where a direction that carries a dipole is too flat to resolve. The permittivity between two fields is the change in electric displacement over the change in field, each applied to the relaxed cell. An axis's soft mode is the lowest transverse vibration that gives at least a tenth of the ions' permittivity along it, or else the one that gives most. Where several give about a tenth, a slight change in the forces can change which that is. Even with no strain, a film's plane can split equal vibrations, and so their share. A negative frequency is an imaginary one. A polar distortion is one that allows a polarisation which the ions on their ideal sites wouldn't, and may be only a dopant's off-centring. Shifts are from the nearest ideal sites, less the anions' mean shift. Their polarisation has no part from the electrons, and includes that of the atoms that move around a dopant or vacancy, which isn't ferroelectricity. Space groups hold within 0.012 Å, and coordinations are Hoppe's effective ones. A cell's framework is the bonds of the cations on Ti's sites, up to 1.3 times each one's mean length. The cell counts as its phase while it keeps most of the ideal framework's bonds, gains few others, and keeps roughly its shape, so it may be tilted, distorted, or rebuilt around a dopant.", "known_errors": ["Against measurements, where the first method is judged by marks that were set beforehand. In these checks alone, a cell with any polar distortion counts as having a 1/ε of 0, since none of the measured crystals is ferroelectric.", "1/ε of titanates and KTaO₃ at room temperature, in r²SCAN+rVV10, PBEsol and the LDA: 5 values are off by a mean 46%, 61% and 32%, or with signs −43%, −61% and −12% (mark 20%). That misses. Scored again afterwards, with each polar cell's own permittivity: 5 values are off by a mean 36%, 42% and 32%, or with signs −33%, −41% and −12%.", "1/ε of rutile, titanates and BaZrO₃ under 50 K, in r²SCAN+rVV10, PBEsol and the LDA: 6 values are off by a mean 32%, 49% and 31%, or with signs −27%, −49% and −2.7% (mark 20%). That misses.", "1/ε between undoped oxides or their axes, in r²SCAN+rVV10, PBEsol and the LDA: 20 changes are off by 23%, 24% and 26% of their mean size (mark 50%); the sign is right in 20, 20 and 20 of 20 (mark 80%). That passes. Scored again afterwards, with each polar cell's own permittivity: 20 changes are off by 24%, 26% and 26% of their mean size; the sign is right in 20, 19 and 20 of 20.", "Whether a crystal, alloy or strained film is ferroelectric when cold, in r²SCAN+rVV10, PBEsol and the LDA: it's right in 17, 15 and 17 of 19 (mark 80%). That passes.", "Anatase's soft mode under strain, with no measurement on strained rutile, in r²SCAN+rVV10, PBEsol and the LDA: 3 changes are off by 113%, 121% and 62% of their mean size (mark 50%); the sign is right in 3, 3 and 3 of 3 (mark 100%). That misses.", "SrTiO₃'s permittivity between ±1 MV/cm at room temperature, from a fit that is probably extrapolated, and which of two directions in rutile a field lowers more, in r²SCAN+rVV10, PBEsol and the LDA: 1 value is off by 39%, 54% and 17%, or with signs 39%, 54% and 17% (mark 30%); the sign is right in 1, 1 and 1 of 1 (mark 100%). That misses.", "Undoped oxides' soft modes at room temperature, in r²SCAN+rVV10, PBEsol and the LDA: 11 values are off by a mean 17%, 27% and 15%, or with signs −14%, −27% and −9% (mark 15%). That misses.", "Lattice constants from rutile to RuO₂, IrO₂ and SnO₂, in r²SCAN+rVV10, PBEsol and the LDA: 6 changes are off by 10%, 17% and 16% of their mean size (mark 20%); the sign is right in 6, 6 and 6 of 6 (mark 100%). That passes.", "Undoped oxides' lattice constants at room temperature, in r²SCAN+rVV10, PBEsol and the LDA: 12 values are off by a mean 0.2%, 0.3% and 1.2%, or with signs −0.2%, −0.3% and −1.2% (mark 0.5%). That passes.", "Undoped oxides' optical permittivity, which for the first method is PBEsol's on its structure, in r²SCAN+rVV10, PBEsol and the LDA: 7 values are off by a mean 15%, 16% and 15%, or with signs 15%, 16% and 15% (mark 10%). That misses.", "Undoped oxides' gaps, mostly optical ones, in HSE06, the dielectric-dependent hybrid, r²SCAN+rVV10, PBEsol and the LDA: 18 values are off by a mean 8%, 6%, 29%, 42% and 40%, or with signs −2.6%, 3.0%, −29%, −42% and −40% (mark 10%); 11 changes are off by 38%, 20%, 38%, 48% and 43% of their mean size (mark 50%); the sign is right in 10, 11, 10, 9 and 10 of 11 (mark 80%). That passes.", "A ferroelectric cell's permittivity is that of one frozen domain. So a dopant or strain that makes it more polar can lower it here, and yet raise it at room temperature, by bringing the Curie point nearer. No such permittivity has a check against measurements.", "A finer k-mesh moved a soft mode's force constant by up to 0.1 eV/Å² in rutile, anatase and SrTiO₃, which is about 3% of a permittivity of 100, and 30% of one of 1,000. Equivalent axes can differ by as much. Four cases were repeated whole on finer meshes, which moved their gaps by under 1%.", "In the first 63 repeats in Quantum ESPRESSO, with other potentials, PBEsol's 1/ε differed by a median 3%. Soft crystals differed more: KTaO₃'s permittivity was about 330 here and 2,500 there, and BaO's 109 and 75.", "The learned potential slightly favours polar forms. Of the first 135 cells that were searched again from another seed, two ended lower, by 1 and 4 meV per formula unit. "], "doubts": ["Some of these results are doubtful; see the notes after them."], "static_permittivity_normal_to_the_film": {"r²SCAN+rVV10": 21.5, "PBEsol": 22.1, "LDA": 20.9}, "static_permittivity_along_a_b_c": {"r²SCAN+rVV10": [62.3, 62.3, 21.5], "PBEsol": [52.1, 52.1, 22.1], "LDA": [60.3, 60.3, 20.9]}, "mean_static_permittivity": {"r²SCAN+rVV10": 48.7, "PBEsol": 42.1, "LDA": 47.2}, "principal_static_permittivities": {"r²SCAN+rVV10": [21.5, 44.6, 80.0], "PBEsol": [22.1, 41.3, 62.9], "LDA": [20.9, 49.1, 71.6]}, "optical_permittivity_along_a_b_c": {"PBEsol on the r²SCAN+rVV10 structure": [5.12, 5.12, 5.16], "PBEsol": [5.08, 5.08, 5.12], "LDA": [5.18, 5.18, 5.19]}, "normal to the film": {"static_permittivity's_numerical_range": {"r²SCAN+rVV10": [21.3, 21.7], "PBEsol": [21.9, 22.3], "LDA": [20.7, 21.0]}, "permittivity_between_fields_of_±1_MV_per_cm": {"r²SCAN+rVV10": 21.5, "PBEsol": 22.1, "LDA": 20.9}, "polarisation_gained_in_each_field_uC_per_cm2": {"r²SCAN+rVV10": [1.82, 1.82], "PBEsol": [1.87, 1.87], "LDA": [1.76, 1.76]}, "energy_stored_in_each_field_J_per_cm3": {"r²SCAN+rVV10": [0.91, 0.91], "PBEsol": [0.93, 0.93], "LDA": [0.88, 0.88]}}, "soft_mode_along_a_b_c_per_cm": {"r²SCAN+rVV10": [122, 122, 197], "PBEsol": [137, 137, 190], "LDA": [139, 139, 199]}, "its_share_of_the_ions'_permittivity": {"r²SCAN+rVV10": [0.38, 0.38, 0.27], "PBEsol": [0.29, 0.29, 0.27], "LDA": [0.22, 0.22, 0.25]}, "the_cell's_lowest_and_highest_optical_vibration_per_cm": {"PBEsol": [79, 772]}, "gap_eV": {"r²SCAN+rVV10": 2.61, "PBEsol": 2.32, "LDA": 2.21, "HSE06": 3.75, "dielectric-dependent hybrid": 3.99}, "dielectric-dependent_hybrid's_share_of_exact_exchange": 0.195, "space_group": {"r²SCAN+rVV10": "Cmc2_1, with a polar distortion", "PBEsol": "Cmc2_1, with a polar distortion", "LDA": "Cmc2_1, with a polar distortion"}, "a_b_c_A": {"r²SCAN+rVV10": [4.007, 4.007, 19.887], "PBEsol": [4.003, 4.003, 19.781], "LDA": [3.965, 3.965, 19.591]}, "angles_deg": {"r²SCAN+rVV10": [90.0, 90.0, 90.0], "PBEsol": [90.0, 90.0, 90.0], "LDA": [90.0, 90.0, 90.0]}, "volume_per_formula_unit_A3": {"r²SCAN+rVV10": 159.68, "PBEsol": 158.48, "LDA": 154.01}, "mean_polar_shift_of_Ti_along_a_b_c_A": {"r²SCAN+rVV10": [-0.11, 0.11, 0.0], "PBEsol": [-0.121, 0.121, 0.0], "LDA": [-0.104, 0.104, 0.0]}, "polarisation_of_the_ions'_shifts_by_formal_charges_uC_per_cm2": {"r²SCAN+rVV10": 19.8, "PBEsol": 22.5, "LDA": 20.1}, "mean_angle_at_the_anions_that_join_octahedra_deg": {"r²SCAN+rVV10": 173.1, "PBEsol": 171.1, "LDA": 171.6}, "as_a_film": {"normal_along_a_b_c": [0.0, 0.0, 1.0], "mean_stress_in_the_plane_GPa": {"r²SCAN+rVV10": 6.2, "PBEsol": 5.2, "LDA": 6.4}, "energy_over_the_stress-free_cell_meV_per_formula_unit": {"r²SCAN+rVV10": 218.5, "PBEsol": 188.9, "LDA": 223.1}}, "what_explains_them_in_r²SCAN+rVV10": {"by_element": {"Sr": {"mean_bond_A": 2.696, "shortest_bond_A": 2.449, "coordination": 9.2, "largest_shift_A": 0.14, "mean_PBEsol_born_charge_along_a_b_c_e": [2.45, 2.45, 2.68]}, "Ti": {"mean_bond_A": 1.953, "shortest_bond_A": 1.89, "coordination": 5.5, "largest_shift_A": 0.16, "mean_PBEsol_born_charge_along_a_b_c_e": [6.05, 6.05, 5.85]}, "O": {"largest_shift_A": 0.1, "mean_PBEsol_born_charge_along_a_b_c_e": [-2.78, -2.78, -2.82]}}, "framework's_bonds": {"ideal": 24, "lost": 0, "new": 0}, "valence_edge": {"over_the_mean_potential_at_the_oxygen_cores_eV": 122.04, "elements'_shares": {"O": 0.98}}, "conduction_edge": {"over_the_mean_potential_at_the_oxygen_cores_eV": 124.64, "elements'_shares": {"Ti": 0.88, "O": 0.08}}}, "changes": {"from": "Ruddlesden–Popper Sr₃Ti₂O₇, as a (001) film at 0% biaxial strain", "1000 over the static permittivity normal to the film": {"r²SCAN+rVV10": 10.7, "PBEsol": 11.2, "LDA": 10.9, "methods_agree_on_the_sign": "yes"}, "1000 over the mean static permittivity": {"r²SCAN+rVV10": 10.6, "PBEsol": 16.5, "LDA": 10.1, "methods_agree_on_the_sign": "yes"}, "the permittivity between fields of ±1 MV/cm normal to the film": {"r²SCAN+rVV10": -6.4, "PBEsol": -7.4, "LDA": -6.1, "methods_agree_on_the_sign": "yes"}, "the gap, in eV": {"r²SCAN+rVV10": 0.26, "PBEsol": 0.4, "LDA": 0.3, "HSE06": 0.28, "dielectric-dependent hybrid": 0.38, "methods_agree_on_the_sign": "yes"}}, "r²SCAN+rVV10_structure": {"cell_A": [[4.007, 4.007, 0.0], [4.007, -4.007, 0.0], [-2.004, -2.004, -9.944]], "fractional_positions": {"Sr": "0.1886 0.4900 0.3665; 0.9984 0.4853 0.0000; 0.6779 0.9900 0.3665; 0.3114 0.9900 0.6335; 0.5016 0.9853 0.0000; 0.8221 0.4900 0.6335", "Ti": "0.4029 0.4825 0.8046; 0.0971 0.9825 0.1954; 0.9017 0.9825 0.8046; 0.5983 0.4825 0.1954", "O": "0.1615 0.2565 0.8130; 0.1515 0.7565 0.8130; 0.2915 0.5137 0.6122; 0.3485 0.2565 0.1870; 0.6472 0.2565 0.8025; 0.2085 0.0137 0.3878; 0.8207 0.0137 0.6122; 0.9851 0.0161 0.0000; 0.3385 0.7565 0.1870; 0.6553 0.7565 0.8025; 0.8528 0.7565 0.1975; 0.8447 0.2565 0.1975; 0.6793 0.5137 0.3878; 0.5149 0.5161 0.0000"}}, "notes_on_the_results": {"doubts": ["In r²SCAN+rVV10, PBEsol and the LDA the cell is polar, so its permittivity may be a frozen ferroelectric's, and far from that at room temperature."]}, "run_times": ["a search with the learned potential PET-MAD, 2 runs (24 atoms): 75 to 78 s each on 16 vCPUs (AMD EPYC, Intel Xeon).", "PBEsol relaxation in VASP, 6 runs (24 atoms): 228 to 445 s each on 16 vCPUs (AMD EPYC, Intel Xeon).", "PBEsol forces on displaced atoms in VASP, 6 runs (24 atoms): 835 to 1,589 s each on 16 vCPUs (AMD EPYC).", "r²SCAN+rVV10 relaxation in VASP, 2 runs (24 atoms): 973 to 1,196 s each on 16 vCPUs (AMD EPYC).", "PBEsol permittivity and Born charges by perturbation theory in VASP, 3 runs (24 atoms): 1,300 to 2,142 s each on 16 vCPUs (AMD EPYC).", "r²SCAN+rVV10 forces on displaced atoms in VASP, 7 runs (24 atoms): 858 to 2,254 s each on 16 vCPUs (AMD EPYC, Intel Xeon).", "r²SCAN+rVV10 relaxation under constant forces in VASP, 4 runs (24 atoms): 677 to 1,761 s each on 16 vCPUs (AMD EPYC).", "r²SCAN+rVV10 levels on a fine mesh in VASP (24 atoms): 246 s on 16 vCPUs (Intel Xeon).", "PBEsol relaxation under constant forces in VASP (24 atoms): 285 s on 16 vCPUs (AMD EPYC).", "PBEsol levels on a fine mesh in VASP, 3 runs (24 atoms): 179 to 241 s each on 16 vCPUs (AMD EPYC).", "LDA relaxation in VASP, 2 runs (24 atoms): 263 to 290 s each on 16 vCPUs (AMD EPYC, Intel Xeon).", "LDA forces on displaced atoms in VASP, 4 runs (24 atoms): 180 to 796 s each on 16 vCPUs (AMD EPYC, Intel Xeon).", "LDA permittivity and Born charges by perturbation theory in VASP (24 atoms): 1,125 s on 16 vCPUs (AMD EPYC).", "LDA relaxation under constant forces in VASP (24 atoms): 305 s on 16 vCPUs (AMD EPYC).", "LDA levels on a fine mesh in VASP (24 atoms): 199 s on 16 vCPUs (AMD EPYC).", "HSE06 single point in VASP, 2 runs (24 atoms): 593 to 701 s each on 32 vCPUs (AMD EPYC).", "dielectric-dependent hybrid single point in VASP (24 atoms): 539 s on 32 vCPUs (AMD EPYC)."]}